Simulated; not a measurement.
{"formula": "ZnTa2O6", "space_group": "Imm2", "property": "surface energy and band edges", "of": {"face": "(2 1 1)", "terminations": ["O, with O at 0.21 Å and Ta at 0.77 Å beneath it as cut", "O, with Ta at 0.24 Å beneath it as cut"]}, "method": {"name": "r²SCAN on a slab", "program": "dft"}, "notes": ["The cut parts a slightly buckled plane of atoms, and a face that ends in the whole plane can have very different values.", "The cut breaks 10.8 Ta–O (1.94 to 2.07 Å) and 4.3 Zn–O (2.10 Å) bonds per nm², for the two new faces together.", "The slab's two sides differ, so its energy and stress are their means, and any pair of numbers is in the order of the terminations.", "The slab is bare and stoichiometric. A learned potential (PET-OMat) chose its cut.", "The values leave out spin–orbit coupling.", "The remaining notes are on the crystal's structure and ground state.", "In a wide-gap oxide of Ti, V, Nb, Ta, Mo or W, the gap in r²SCAN is typically 0 to 15% below the measured edge of absorption, by our tests."], "caution": "Some of these results are doubtful; see the notes after them.", "structure": {"cell": {"a": 5.625, "b": 7.483, "c": 5.152}, "sites": [["Zn", "2a", 0, 0, 0], ["Ta", "4d", 0, 0.2562, 0.468], ["O", "2a", 0, 0, 0.6196], ["O", "2b", 0, 0.5, 0.352], ["O", "8e", 0.2277, 0.1842, 0.1815]], "relaxed_in": "r²SCAN", "starting_structure": "a calculated one from the Alexandria database", "slab": {"atoms": 72, "thickness_A": 18.8, "surface_cell": {"a": 5.34, "b": 9.04, "gamma": 106.6}}}, "values": {"mean_surface_energy_J_per_m2": null, "ionisation_energy_eV": null, "electron_affinity_eV": null}, "ground_state": {"method": "r²SCAN", "program": "dft", "energy_above_hull_meV_per_atom": 47, "magnetic_order": "none"}, "notes_on_the_results": {"notes": ["As cut, the slab has an electric field inside, from a polar cut or from charge that passes between its sides, and it wasn't relaxed. Another termination of this face needn't have one. Such a field tilts a slab's levels, and makes its energy depend on its thickness. So its figures are unreliable, and none is given as a value.", "The remaining notes are on the crystal's structure and ground state.", "The crystal lies 47 meV per atom above another structure of this formula, a measured one (COD 2002311) in space group Pbcn."], "on_the_method": {"known_error": "None applies, since it gives no value."}}, "run_times": {"this_property": ["The learned potential PET-OMat, first guess at the structure, which DFT may not use (9 atoms): 7 s on 4 vCPUs (AMD EPYC).", "The learned potential PET-OMat, screening and relaxations of candidate slabs, 4 runs (at most 128 atoms): from 93 s (1 face) to 9.8 min (12 faces) on 16 vCPUs (AMD EPYC), summing to 16 min.", "r²SCAN relaxation in a fixed cell, 4 runs (cell with vacuum): from 37 s (54 atoms, 8 k-points, 7 steps) to 95 s (90 atoms, 8 k-points, 8 steps) on 16 vCPUs (Intel Xeon), summing to 3.9 min.", "r²SCAN single point, 7 runs: from 10 s (9 atoms, 112 k-points) to 66 s (36 atoms, 12 k-points, cell with vacuum) on 4 vCPUs (Intel Xeon), summing to 3.4 min.", "r²SCAN single point, 13 runs: from 20 s (54 atoms, 6 k-points, cell with vacuum) to 21 min (144 atoms, 36 k-points, cell with vacuum) on 16 vCPUs, summing to 36 min.", "r²SCAN single point with band energies, 2 runs (12 k-points, cell with vacuum): 47 s (54 atoms, bands at 22 k-points) and 1.8 min (90 atoms, bands at 18 k-points) on 16 vCPUs (Intel Xeon).", "r²SCAN single point with band energies, 2 runs (9 atoms, bands at 1 k-point): 6 s (48 k-points) and 7 s (4×4×4 k-mesh) on 4 vCPUs (Intel Xeon).", "HSE06 single point with band energies (9 atoms, 48 k-points, bands at 3 k-points): 7 s on 16 vCPUs (Intel Xeon).", "HSE06 single point, 2 runs (6 k-points, cell with vacuum): 57 s (36 atoms) and 92 s (54 atoms) on 16 vCPUs (Intel Xeon).", "Together these used 16 vCPU-hours.", "These runs were for 5 cuts of its faces together."]}}